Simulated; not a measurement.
{"formula": "Bi3GaO6", "space_group": "Cmc2_1", "property": "large polarons", "method": {"name": "r²SCAN, by Fröhlich's model and Feynman's solution of it, from the band masses, the Born charges and the vibrations at Γ", "program": "dft", "known_error": "In our tests on six simple semiconductors and halides, the electrons' coupling lay within 20% of the value that follows from measurements in five (listed by Devreese, arXiv:cond-mat/0004497) and was half of it in CuCl (whose measured phonon we took from memory), and holes, edges of d or f bands and compounds of Pb, Bi or Po weren't tested."}, "notes": ["Spin–orbit coupling is left out. Where an edge is made of the levels of Bi, other than s levels, it can change that carrier's mass severalfold, and the other values change with the mass.", "Masses are in electron masses, at the polar phonons' energy from each band edge, and α is the Fröhlich coupling. The model leaves out short-range forces, which can trap a carrier whatever its α.", "Here k is in the reciprocal vectors of the cell that is given.", "The remaining notes are on the crystal's structure and ground state.", "With spin–orbit coupling a gap in r²SCAN is usually too narrow, so it needn't be nearer the real one than the gap without."], "caution": "Some of these results are doubtful; see the notes after them.", "values": {"electron_frohlich_coupling": null, "electron_polaron_binding_meV": null, "electron_polaron_mass_m_e": null, "hole_frohlich_coupling": null, "hole_polaron_binding_meV": null, "hole_polaron_mass_m_e": null, "mean_longitudinal_polar_phonon_meV": null}, "structure": {"cell": {"a": 9.516, "b": 11.87, "c": 5.447}, "sites": [["Bi", "4a", 0, 0.1005, 0], ["Bi", "8b", 0.1917, 0.3828, -0.0135], ["Ga", "4a", 0, 0.3047, 0.5409], ["O", "4a", 0, 0.276, 0.2131], ["O", "4a", 0, 0.4395, 0.7151], ["O", "8b", 0.1494, 0.0334, 0.2598], ["O", "8b", 0.1634, 0.2492, 0.6943]], "relaxed_in": "r²SCAN", "starting_structure": "a calculated one from the Alexandria database"}, "ground_state": {"method": "r²SCAN", "program": "dft", "energy_above_hull_meV_per_atom": 58, "magnetic_order": "none"}, "notes_on_the_results": {"notes": ["A vibration at Γ is imaginary, at 93i cm⁻¹, so the crystal would distort. That vibration's kinetic energy is 71% O and 23% Bi.", "ε∞ is 5.62. What follows is for the undistorted crystal, and leaves out any vibration that stays imaginary with the long wave's own field. By the others, 1/ε∞ − 1/ε₀, as a mean over directions, is 0.153. The longitudinal polar modes that screen most lie between 21 and 81 meV. One mean stands for them only roughly. Of all this, only ε∞ counts as a value.", "Electrons, at a point near k = (0, 0.2, 0.32): the conductivity mass is 0.94, and α uses ⟨√m⟩² = 1.1. Summed over the polar modes, α is 2.70, and with a mean phonon of 50 meV the length √(ħ/2mω) is 8.4 Å. The polaron is bound by 140 meV, and its mass is 1.9. With the band's anisotropy, the coupling is taken to add to the polaron's mass as α = 3.25 would in a round band. By direction and band, the masses run from about 0.54 to 3.0 or more, so one mass stands for them only roughly. None of these numbers for the electrons counts as a value, since the crystal would distort, and since in r²SCAN another valley at the zone-boundary point k = (0, 1, 0), or a flat stretch of the band, lies within 0.05 eV of their edge, and the model leaves that out.", "Holes, at a point near k = (0, 1, 0.43): the conductivity mass is 2.3, and α uses ⟨√m⟩² = 2.5. Summed over the polar modes, α is 4.10, and with a mean phonon of 50 meV the length √(ħ/2mω) is 5.5 Å. The polaron is bound by 217 meV, and its mass is 7.0. So heavy a carrier, with so short a length, may really be a small polaron, which this model doesn't describe. None of these numbers for the holes counts as a value, since the crystal would distort.", "The remaining notes are on the crystal's structure and ground state.", "Without spin–orbit coupling, a wide gap in r²SCAN of an oxide of Bi is typically within about 10% of the measured edge of absorption."]}, "run_times": {"this_property": ["r²SCAN DFPT Γ-point phonons, permittivity and Born charges with their ground state (20 atoms, 32 k-points, further k-points of its own for the field's response): 81 s on 16 vCPUs (Intel Xeon).", "r²SCAN single point with band energies, 2 runs (20 atoms, 32 k-points): 25 s (bands at 105 k-points) and 35 s (bands at 204 k-points) on 16 vCPUs (AMD EPYC).", "r²SCAN single point with band energies, 5 runs (20 atoms, 32 k-points): from 14 s (bands at 1 k-point) to 19 s (bands at 6 k-points) on 4 vCPUs (AMD EPYC), summing to 82 s.", "Together these used 43 vCPU-minutes."]}}